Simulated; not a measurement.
{"formula": "YPd2Ga5", "space_group": "Immm", "property": "Bader charges", "method": {"name": "r²SCAN, with Bader's analysis of the density", "program": "our DFT code", "known_error": "In our tests on over 100 crystals, our DFT code's and VASP's mean charges of an element differed by 0.01 e in the median, and by about 0.3 e at most, in perchlorates, where our DFT code's match a calculation with all the electrons."}, "notes": ["Sites are numbered by element in the order of the structure's list, and are given only where an element's atoms differ by 0.05 e or more.", "A Bader charge is not an oxidation state: in a salt it's usually smaller, and in an alloy it also counts how the atoms share the space.", "Our own script averages the atoms' charges, and gives any maximum of the density on a bond between two like atoms of a non-metal or metalloid to those atoms.", "Electrons between the atoms, as in an electride, count as an atom's unless the density has a maximum there."], "values": {"mean_charges_e": {"Y": 1.76, "Pd": -1.09, "Ga": 0.08}, "charges_of_unlike_sites_e": {"Ga1": 0.04, "Ga2": 0.09}, "mean_basin_volumes_Å3": {"Y": 16.9, "Pd": 20.9, "Ga": 16.5}}, "structure": {"cell": {"a": 3.966, "b": 7.23, "c": 9.831}, "sites": [["Y", "2a", 0, 0, 0], ["Pd", "4j", 0.5, 0, 0.2497], ["Ga", "2d", 0.5, 0, 0.5], ["Ga", "8l", 0, 0.1914, 0.3591]], "relaxed_in": "r²SCAN", "starting_structure": "a calculated one from the Alexandria database"}, "ground_state": {"method": "r²SCAN", "program": "our DFT code", "energy_above_hull_meV_per_atom": 67, "magnetic_order": "none"}, "run_times": {"this_property": ["Our DFT code, r²SCAN single point with Bader charges (8 atoms, 640 k-points): 48 s on 4 vCPUs (Intel Xeon)."]}}